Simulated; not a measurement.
{"formula": "Sr6P3N", "space_group": "R-3", "property": "Seebeck coefficient against doping and temperature", "of": {"carriers": "holes"}, "method": {"name": "Boltzmann equation at a constant relaxation time, on HSE06's bands with spin–orbit coupling, as our own script fitted them to its levels and r²SCAN's", "program": "The DFT code and BoltzTraP2 26.3.1", "known_error": "In our only tests with gaps over 1 eV in r²SCAN, on three oxides and TiCoSb, whose gaps reach 2.2 eV, it fell short of all 14 measured coefficients, typically by a third."}, "notes": ["BoltzTraP2 interpolated the bands from 109 k-points that symmetry leaves distinct, and misses further points near the edges by about 1 meV.", "Each mass is that of one parabolic band with as many holes and the same conductivity or Seebeck coefficient.", "The values without an axis are for grains of all orientations side by side.", "While one sign of carrier conducts, the coefficient depends on how the relaxation time changes with energy, and not on its length. The second set of values has scattering in proportion to the density of states, which in doped crystals missed measurements by more, nearly always falling short, and sometimes had the wrong sign.", "The highest power factor is sought among the dopings of 10¹⁷ to 10²¹ per cm³ that give the coefficient the carriers' own sign, and leave the Fermi level within 0.5 eV of the gap.", "Doping only moves the Fermi level in the static crystal's bands, which is crude at 10²¹ per cm³. Phonon drag and polarons are left out, and whether the crystal can be so doped or so heated isn't calculated.", "The remaining notes are on the crystal's structure and ground state.", "The gap in r²SCAN+rVV10 is typically 20 to 30% too narrow, by our tests."], "caution": "Some of these results are doubtful; see the notes after them.", "structure": {"cell": {"a": 12.554, "c": 13.721}, "sites": [["Sr", "18f", 0.0308, 0.1982, 0.4008], ["Sr", "18f", 0.0307, 0.186, 0.8943], ["P", "18f", 0.0477, 0.2708, 0.1898], ["N", "3a", 0, 0, 0], ["N", "3b", 0, 0, 0.5]], "relaxed_in": "r²SCAN+rVV10", "starting_structure": "a calculated one from the Open Quantum Materials Database"}, "values": {"net_doping_per_cm3": [1e+18, 1e+19, 1e+20, 1e+21], "seebeck_coefficient_microvolt_per_K": {"300 K": [660, 461, 264, 67], "600 K": [720, 521, 323, 126], "900 K": [760, 568, 370, 175]}, "seebeck_coefficient_with_scattering_by_density_of_states_microvolt_per_K": {"300 K": [611, 413, 218, 47], "600 K": [691, 492, 294, 101], "900 K": [394, 534, 340, 144]}, "seebeck_coefficient_by_axis_microvolt_per_K": {"a": {"300 K": [663, 465, 267, 67], "600 K": [718, 520, 321, 122], "900 K": [756, 563, 365, 169]}, "c": {"300 K": [647, 449, 252, 69], "600 K": [725, 527, 329, 140], "900 K": [771, 583, 386, 195]}}, "conductivity_over_relaxation_time_1e18_per_ohm_m_s": {"300 K": [0.0073, 0.072, 0.69, 4.4], "600 K": [0.0037, 0.036, 0.35, 2.7], "900 K": [0.0023, 0.023, 0.23, 1.9]}, "conductivity_over_relaxation_time_by_axis_1e18_per_ohm_m_s": {"a": {"300 K": [0.0085, 0.085, 0.81, 5.3], "600 K": [0.0043, 0.043, 0.42, 3.2], "900 K": [0.0027, 0.027, 0.26, 2.2]}, "c": {"300 K": [0.0048, 0.047, 0.44, 2.5], "600 K": [0.0023, 0.023, 0.23, 1.7], "900 K": [0.0016, 0.015, 0.15, 1.3]}}, "undoped_seebeck_coefficient_microvolt_per_K": {"900 K": -822}, "undoped_seebeck_coefficient_with_scattering_by_density_of_states_microvolt_per_K": {"900 K": -812}, "undoped_seebeck_coefficient_by_axis_microvolt_per_K": {"a": {"900 K": -810}, "c": {"900 K": -842}}, "undoped_conductivity_over_relaxation_time_1e18_per_ohm_m_s": {"900 K": 0.00086}, "undoped_conductivity_over_relaxation_time_by_axis_1e18_per_ohm_m_s": {"a": {"900 K": 0.00084}, "c": {"900 K": 0.00089}}, "undoped_carriers_of_each_sign_per_cm3": {"900 K": 8900000000000000.0}, "fermi_level_below_the_valence_band_top_eV": {"300 K": [-0.15, -0.09, -0.03, 0.05], "600 K": [-0.36, -0.24, -0.12, 0.02], "900 K": [-0.58, -0.41, -0.23, -0.03]}, "conductivity_mass_in_electron_masses": {"300 K": [3.9, 3.9, 4.1, 6.4], "600 K": [7.7, 7.7, 7.9, 10], "900 K": [12, 12, 12, 15]}, "seebeck_mass_in_electron_masses": {"300 K": [3.6, 3.6, 3.5, 2.3], "600 K": [2.9, 2.9, 2.8, 2.4], "900 K": [2.8, 2.8, 2.7, 2.6]}, "highest_power_factor_over_relaxation_time_1e10_W_per_m_K2_s": {"300 K": 5.5, "600 K": 5.4, "900 K": 5.9}, "doping_at_that_power_factor_per_cm3": {"300 K": 2e+20, "600 K": 4e+20, "900 K": 8e+20}, "seebeck_coefficient_at_that_power_factor_microvolt_per_K": {"300 K": 192, "600 K": 198, "900 K": 194}, "gap_of_these_bands_eV": 1.54}, "ground_state": {"method": "r²SCAN+rVV10", "program": "dft", "energy_above_hull_meV_per_atom": 55, "magnetic_order": "none"}, "notes_on_the_results": {"notes": ["The bands are r²SCAN's, corrected by a fit to HSE06's own levels at 46 k-points. Near the edges the fit misses a point that is left out of it by about 8 meV, on average.", "The bands have a gap of 1.54 eV, against a gap of 1.20 eV in r²SCAN with spin–orbit coupling.", "Within 0.3 eV of their top, the valence bands have maxima at the zone-boundary point k = (0.5, 0.5, 0) (3 valleys), at a point near k = (0.81, −0.67, 0.04) (2 valleys, 0.14 eV lower) and at a point near k = (0, 0, 1) (2 valleys, 0.16 eV lower). Here k is in the reciprocal axes of the conventional cell. Near the valence band's top the fit misses one of HSE06's own levels by 28 meV, so a valley there may be only the fit's, and the holes' masses and coefficients may be well off. Valleys with a barrier of under 15 meV between them count as one.", "At 900 K and light doping, the undoped crystal's own electrons and holes shrink the second set's values, which then hang on the gap.", "The undoped values hang on the gap, and the coefficient above all on the assumption that electrons and holes have the same relaxation time. At 900 K they hold only for a perfect crystal, since a real one's defects can outnumber so few carriers. At 900 K the coefficient can be tens of μV/K off, since the sums count no state over 18 kT from the Fermi level. At 300 and 600 K the gap is too wide for the sums to give them."]}, "run_times": {"this_property": ["r²SCAN single point (20 atoms, 3×3×3 k-mesh): 17 s on 4 vCPUs (AMD EPYC).", "r²SCAN single point (20 atoms, 81 k-points): 8 s on 16 vCPUs (AMD EPYC).", "r²SCAN single point with band energies, 2 runs (20 atoms, 3×3×3 k-mesh): 13 s (bands at 40 k-points) and 14 s (bands at 31 k-points) on 16 vCPUs (AMD EPYC).", "r²SCAN+SOC single point with band energies, 5 runs (20 atoms, 3×3×3 k-mesh): from 20 s (bands at 4 k-points) to 71 s (bands at 34 k-points) on 16 vCPUs, summing to 3.8 min.", "Gaussian-process model of a hybrid's correction to the bands, 4 runs: 1 to 2 s each on 4 vCPUs (Intel Xeon), summing to 7 s.", "HSE06+SOC single point with band energies, 4 runs (20 atoms, 2×2×2 k-mesh, light settings): from 2.5 min (bands at 9 k-points) to 4.5 min (bands at 12 k-points) on 32 vCPUs (Intel Xeon), summing to 14 min.", "BoltzTraP2, band interpolation and Boltzmann transport (20 atoms, 23 bands, 109 irreducible k-points): 5 s on 4 vCPUs (Intel Xeon).", "BoltzTraP2, band interpolation and search for valleys (20 atoms, 23 bands, 109 irreducible k-points): 2 s on 4 vCPUs (Intel Xeon).", "Together these used 8.5 vCPU-hours."]}}